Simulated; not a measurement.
{"formula": "Ba3In2Ga2Ge4", "space_group": "P-3m1", "property": "electric field gradients and quadrupole couplings", "method": {"name": "r²SCAN", "program": "dft", "known_error": "In our tests on 74 crystals, 83 quadrupole couplings of various elements lay typically 10% from the measured ones, and within 25% four times in five, though small ones can be far off."}, "notes": ["The gradients are for atoms at rest. Vzz is the tensor's principal value of largest size. A coupling is the size of eQVzz/h, for the isotope's tabulated quadrupole moment Q (Stone, IAEA, INDC(NDS)-0833, 2021). A site's number counts its element's sites in the structure's order.", "Spin–orbit coupling is left out, which can move the gradients at and beside In. In our tests it moved some heavy elements' by next to nothing, and Bi's in Bi₂Se₃ by over half."], "caution": "The crystal's structure or ground state is in some doubt; see the notes after the results.", "values": {"sites": {"Ba1": {"Vzz_1e21_V_per_m2": 1.42, "asymmetry": 0.0, "isotope": "137Ba", "quadrupole_coupling_size_MHz": 8.1, "highest_NQR_line_MHz": 4.05}, "Ba2": {"Vzz_1e21_V_per_m2": -1.08, "asymmetry": 0.0, "isotope": "137Ba", "quadrupole_coupling_size_MHz": 6.14, "highest_NQR_line_MHz": 3.07}, "In": {"Vzz_1e21_V_per_m2": 6.12, "asymmetry": 0.0, "isotope": "115In", "quadrupole_coupling_size_MHz": 114, "highest_NQR_line_MHz": 19.0}, "Ga": {"Vzz_1e21_V_per_m2": -0.93, "asymmetry": 0.0, "Vzz_axis": "along c", "isotope": "69Ga", "quadrupole_coupling_size_MHz": 3.84, "highest_NQR_line_MHz": 1.92}, "Ge1": {"Vzz_1e21_V_per_m2": -6.29, "asymmetry": 0.0, "isotope": "73Ge", "quadrupole_coupling_size_MHz": 29.8, "highest_NQR_line_MHz": 4.97}, "Ge2": {"Vzz_1e21_V_per_m2": 1.08, "asymmetry": 0.0, "isotope": "73Ge", "quadrupole_coupling_size_MHz": 5.13, "highest_NQR_line_MHz": 0.855}}}, "structure": {"cell": {"a": 4.437, "c": 18.219}, "sites": [["Ba", "1a", 0, 0, 0], ["Ba", "2c", 0, 0, 0.2806], ["In", "2d", "1/3", "2/3", 0.4423], ["Ga", "2d", "1/3", "2/3", 0.8718], ["Ge", "2d", "1/3", "2/3", 0.1487], ["Ge", "2d", "1/3", "2/3", 0.6033]], "relaxed_in": "r²SCAN", "starting_structure": "a calculated one from the Alexandria database"}, "ground_state": {"method": "r²SCAN", "program": "dft", "energy_above_hull_meV_per_atom": 39, "magnetic_order": "none"}, "notes_on_the_results": {"notes": ["By Löwdin's projections, Ga's p orbital along the axis of Vzz holds 0.79 electrons, and the two across it 0.67 each on average. These counts move charge from anions to cations, so they compare only between sites with like neighbours, and to about 0.03 electron. In our tests an imbalance of under 0.2 electron followed the gradient poorly.", "At Ba1, Ba2, In, Ge1 and Ge2, a coarser mesh of k-points may change the gradient by up to a quarter, or by 0.04 × 10²¹ V/m² where it is small.", "The remaining notes are on the crystal's structure and ground state.", "The crystal's relaxation moved far from the starting structure."]}, "run_times": {"this_property": ["r²SCAN single point with electric field gradients (11 atoms, 784 k-points): 14 s on 16 vCPUs (AMD EPYC).", "r²SCAN single point with electric field gradients (11 atoms, 363 k-points): 23 s on 4 vCPUs (AMD EPYC).", "r²SCAN single point (11 atoms, 363 k-points): 38 s on 4 vCPUs (AMD EPYC).", "Together these used 7.8 vCPU-minutes."]}}